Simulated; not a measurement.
{"formula": "BaCa2S3", "space_group": "P-3m1", "property": "Seebeck coefficient against doping and temperature", "of": {"carriers": "electrons"}, "method": {"name": "Boltzmann equation at a constant relaxation time, on HSE06's bands with spin–orbit coupling, as our own script fitted them to its levels and r²SCAN's", "program": "The DFT code and BoltzTraP2 26.3.1", "known_error": "In our only tests with gaps over 1 eV in r²SCAN, on three oxides and TiCoSb, whose gaps reach 2.2 eV, it fell short of all 14 measured coefficients, typically by a third. Our checks add no k-points between the lines that a note describes, so a value can occasionally be off by several times what they show, above all where many bands cross near an edge, as in a supercell."}, "notes": ["Each mass is that of one parabolic band with as many electrons and the same conductivity or Seebeck coefficient.", "The values without an axis are for grains of all orientations side by side.", "While one sign of carrier conducts, the coefficient depends on how the relaxation time changes with energy, and not on its length. The second set of values has scattering in proportion to the density of states, which in doped crystals missed measurements by more, nearly always falling short, and sometimes had the wrong sign.", "The highest power factor is sought among the dopings of 10¹⁷ to 10²¹ per cm³ that give the coefficient the carriers' own sign, and leave the Fermi level within 0.5 eV of the gap.", "Doping only moves the Fermi level in the static crystal's bands, which is crude at 10²¹ per cm³. Phonon drag and polarons are left out, and whether the crystal can be so doped or so heated isn't calculated.", "The remaining notes are on the crystal's structure and ground state.", "The gap in r²SCAN+rVV10 is typically 20 to 30% too narrow, by our tests."], "values": {"net_doping_per_cm3": [1e+18, 1e+19, 1e+20, 1e+21], "seebeck_coefficient_microvolt_per_K": {"300 K": [-501, -305, -129, -32], "600 K": [-591, -394, -204, -62], "900 K": [-644, -446, -252, -89]}, "seebeck_coefficient_with_scattering_by_density_of_states_microvolt_per_K": {"300 K": [-457, -262, -95, -15], "600 K": [-544, -347, -161, -32], "900 K": [-594, -397, -205, -53]}, "seebeck_coefficient_by_axis_microvolt_per_K": {"a": {"300 K": [-502, -306, -130, -34], "600 K": [-593, -396, -206, -67], "900 K": [-648, -450, -256, -97]}, "c": {"300 K": [-500, -304, -127, -26], "600 K": [-587, -390, -199, -47], "900 K": [-634, -436, -241, -66]}}, "conductivity_over_relaxation_time_1e18_per_ohm_m_s": {"300 K": [0.064, 0.64, 6.3, 56], "600 K": [0.062, 0.62, 6.1, 55], "900 K": [0.06, 0.6, 5.9, 53]}, "conductivity_over_relaxation_time_by_axis_1e18_per_ohm_m_s": {"a": {"300 K": [0.066, 0.66, 6.6, 61], "600 K": [0.065, 0.65, 6.4, 60], "900 K": [0.063, 0.63, 6.3, 59]}, "c": {"300 K": [0.059, 0.59, 5.7, 46], "600 K": [0.056, 0.56, 5.5, 44], "900 K": [0.052, 0.52, 5.1, 40]}}, "fermi_level_above_the_conduction_band_bottom_eV": {"300 K": [-0.09, -0.02, 0.06, 0.32], "600 K": [-0.23, -0.1, 0.03, 0.31], "900 K": [-0.39, -0.21, -0.01, 0.3]}, "conductivity_mass_in_electron_masses": {"300 K": [0.44, 0.44, 0.45, 0.5], "600 K": [0.45, 0.46, 0.46, 0.52], "900 K": [0.47, 0.47, 0.48, 0.53]}, "seebeck_mass_in_electron_masses": {"300 K": [1.1, 1.1, 1.1, 1.1], "600 K": [1.1, 1.1, 1.1, 1.1], "900 K": [1.1, 1.1, 1.1, 1.0]}, "highest_power_factor_over_relaxation_time_1e10_W_per_m_K2_s": {"300 K": 10, "600 K": 28, "900 K": 49}, "doping_at_that_power_factor_per_cm3": {"300 K": 9e+19, "600 K": 2e+20, "900 K": 4e+20}, "seebeck_coefficient_at_that_power_factor_microvolt_per_K": {"300 K": -134, "600 K": -140, "900 K": -146}, "gap_of_these_bands_eV": 2.98}, "structure": {"cell": {"a": 4.168, "c": 10.311}, "sites": [["Ba", "1a", 0, 0, 0], ["Ca", "2d", "1/3", "2/3", 0.3456], ["S", "1b", 0, 0, 0.5], ["S", "2d", "1/3", "2/3", 0.8081]], "relaxed_in": "r²SCAN+rVV10", "starting_structure": "a calculated one from the Open Quantum Materials Database"}, "ground_state": {"method": "r²SCAN+rVV10", "program": "dft", "energy_above_hull_meV_per_atom": 46, "magnetic_order": "none"}, "notes_on_the_results": {"notes": ["The bands are r²SCAN's, corrected by a fit to HSE06's own levels at 58 k-points. Near the edges the fit misses a point that is left out of it by about 1 meV, on average.", "The bands have a gap of 2.98 eV, against a gap of 2.41 eV in r²SCAN with spin–orbit coupling.", "Within 0.3 eV of their bottom, the conduction bands have minima at M (3 valleys). Valleys with a barrier of under 15 meV between them count as one. Where two bands cross, the interpolation can make the crossing look like a valley.", "The sums count the calculated bands' states within 1.2 eV of the band edges, with BoltzTraP2's limit on the Fermi function's argument (fd._FD_XMAX) set to 60. For the second set, our script finds the mean squared velocity at each energy in bins of 0.005 meV, on up to eight randomly shifted k-meshes.", "BoltzTraP2 interpolated the bands from 543 k-points that symmetry leaves distinct, and misses further points near the edges by about 1 meV. The crystal's lattice planes lie up to 10.3 Å apart, so each k-point near a band edge was put on a line of 12 across the zone, at right angles to those planes. As a check, the sums were repeated with lines of half as many, and with a Fourier series that is smoother from one line to the next, each time with other random shifts. That changes the given tables of Seebeck coefficients and conductivities by 1% or less, with a coefficient's size taken as at least 86 μV/K and at most 500."]}, "run_times": {"this_property": ["r²SCAN single point, 2 runs (6 atoms): 5 s (72 k-points) and 6 s (243 k-points) on 4 vCPUs (AMD EPYC).", "r²SCAN single point with band energies, 2 runs (6 atoms, 72 k-points): 6 s (bands at 11 k-points) and 8 s (bands at 58 k-points) on 4 vCPUs (AMD EPYC).", "r²SCAN+SOC single point with band energies, 3 runs (6 atoms, 72 k-points): from 10 s (bands at 31 k-points) to 18 s (bands at 118 k-points) on 16 vCPUs (Intel Xeon), summing to 43 s.", "r²SCAN+SOC single point with band energies (6 atoms, 72 k-points, bands at 10 k-points): 15 s on 4 vCPUs (Intel Xeon).", "Gaussian-process model of a hybrid's correction to the bands, 3 runs: 1 to 2 s each on 4 vCPUs (Intel Xeon), summing to 4 s.", "HSE06+SOC single point with band energies, 2 runs (6 atoms, 50 k-points, light settings): 72 s (bands at 28 k-points) and 1.8 min (bands at 20 k-points) on 16 vCPUs (Intel Xeon).", "r²SCAN+SOC single point with band energies, 2 runs (6 atoms, 72 k-points, bands at 169 k-points): 46 to 49 s each on 16 vCPUs (Intel Xeon).", "BoltzTraP2, band interpolation and Boltzmann transport, 3 runs (6 atoms, 8 bands): from 13 s (543 irreducible k-points) to 16 s (420 irreducible k-points) on 4 vCPUs (AMD EPYC), summing to 45 s.", "BoltzTraP2, band interpolation and search for valleys (6 atoms, 8 bands, 211 irreducible k-points): 2 s on 4 vCPUs (AMD EPYC).", "Together these used 91 vCPU-minutes."]}}